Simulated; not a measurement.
{"formula": "Ga3AlP4", "space_group": "P-43m", "property": "a dopant's or impurity's charge states, levels and formation energy", "of": {"defect": "Li on Al's site"}, "series": ["Guests on Al's site in Ga3AlP4 (P-43m)", "Li on Al's site in different crystals"], "results": {"r²SCAN": {"method": {"name": "r²SCAN supercell at one k-point, searched from several starting structures in PBEsol, corrected for its size, and set against HSE06's band edges, with the energies of the states that are stable or nearly so from a larger supercell of 96 atoms", "program": "VASP 6.6.1 for the supercells and the alignment of the band edges, and our DFT code for the host's permittivities, gap in HSE06 and competing phases, with our own scripts for the search, the relaxations and the size correction", "known_error": "As it's run here, against 16 measured levels of s and p elements on a site (12 in Si or Ge), this method was 0.09 eV off on average, or 7% of the gap (34% at worst), where guessing mid-gap is 31% off. That passed our mark. It gave no value for 2 more. The tests of the method as it's run here weren't blind: the calculation, and our rules for which values count, were refined after results on those cases had been seen, though nothing was fitted to them. Localised holes have come out as much as 0.8 eV too deep, which for Zn in Ga₂O₃ was 108% of the measured depth. Formation energies were checked only for 8 interstitial 3d metals in Si, and were 0.43 eV (16%) from measured ones on average, and mostly too low.", "formation_energies": "They are VASP's, all lowered by 0.04 eV, which is our DFT code's difference from it on single points at a charge of −2, each with its own elements. That is because VASP's PAW files here are lighter."}, "values": {"host_band_gap_in_HSE06_eV": 2.29, "stable_charges": [4, 0, -1, -2], "further_charges_may_be_stable": true, "transition_levels": [{"charges": "+4/0", "above_valence_band_eV": null, "below_conduction_band_eV": null}, {"charges": "0/-1", "above_valence_band_eV": null, "below_conduction_band_eV": null}, {"charges": "-1/-2", "rests_on": "the carrier's orbital in the distorted cell without it, which avoids self-interaction", "above_valence_band_eV": 0.73, "below_conduction_band_eV": 1.56, "kind": "hole localised at the defect"}], "formation_energy_with_fermi_level_at_valence_band_top_eV": {"+4": 2.35, "+3": 2.73, "+2": 2.87, "+1": 2.88, "0": null, "-1": 3.04, "-2": 3.77}, "formation_energy_with_fermi_level_in_mid_gap_eV": 1.49, "growth_for_these_energies": {"favours_the_defect": "most", "chemical_potentials_from_elements_at_0_K_eV": {"Li": -1.19, "Al": -1.38}, "in_equilibrium_with": ["solid LiP₂ (structure by analogy)", "solid AlP from the Materials Project", "solid Li₃AlP₂ from our own calculations"]}, "unpaired_electrons": {"+4": 0, "0": 2, "-1": 1, "-2": 0}}, "bader_charges": {"method": "Bader's partition of r²SCAN's density in our DFT code, on VASP's structures and spins, in units of e. They are usually much smaller than formal charges.", "by_the_cell's_charge": {"+4": {"guest": 0.87, "atom_that_it_replaces": 2.21, "nearest_neighbours": [{"element": "Ga", "count": 3, "mean_charge": 0.88, "in_the_perfect_crystal": 0.92}, {"element": "P", "count": 7, "mean_charge": -0.79, "in_the_perfect_crystal": -1.24}]}, "0": {"guest": 0.86, "atom_that_it_replaces": 2.21, "nearest_neighbours": [{"element": "P", "count": 4, "mean_charge": -0.94, "in_the_perfect_crystal": -1.24}]}, "−2": {"guest": 0.84, "atom_that_it_replaces": 2.21, "nearest_neighbours": [{"element": "P", "count": 4, "mean_charge": -1.04, "in_the_perfect_crystal": -1.24}]}}}, "second_code": {"method": "Our DFT code repeated the stable states in r²SCAN as single points on VASP's structures and spins, with its own PAW files and its own energies of the elements. It then searched each for a lower electronic state, with the spin free and the atoms held. The structures, the band edges, any change in a larger supercell and any hydrogen-like estimate are taken from the first calculation, so those aren't checked. For a localised carrier only the closed shell at its structure was repeated, since its energy is taken from that.", "levels_above_valence_band": {"(−1/−2)": {"VASP_eV": 0.73, "dft_eV": 0.71, "difference_as_percent_of_the_gap": -0.8}}, "formation_energy_from_the_elements_in_mid_gap": {"VASP_eV": 1.71, "dft_eV": 1.67, "difference_as_percent": -2.2}, "search_by_charge": {"+4": "It found no state more than 0.05 eV lower.", "0": "It found no state more than 0.05 eV lower.", "−2": "It found no state more than 0.05 eV lower."}}}, "HSE06": {"method": {"name": "HSE06 supercell at one k-point, with the atoms relaxed from where r²SCAN left them after a search in PBEsol, and corrected for its size, with r²SCAN's changes of energy in a larger supercell of 96 atoms", "program": "Our DFT code, after the semilocal runs in VASP 6.6.1, with our own scripts for the search, the relaxations and the size correction", "known_error": "As it's run here, against 18 measured levels of s and p elements on a site (13 in Si or Ge), this method was 0.08 eV off on average, or 9% of the gap (36% at worst), and mostly too high, where guessing mid-gap is 32% off. That passed our mark. The tests of the method as it's run here weren't blind: the calculation, and our rules for which values count, were refined after results on those cases had been seen, though nothing was fitted to them. It usually binds a localised hole less deeply than the study in r²SCAN does."}, "values": {"host_band_gap_eV": 2.29, "stable_charges": [4, 0, -1, -2], "transition_levels": [{"charges": "+4/0", "above_valence_band_eV": 0.16, "below_conduction_band_eV": 2.13}, {"charges": "0/-1", "above_valence_band_eV": 0.39, "below_conduction_band_eV": 1.9}, {"charges": "-1/-2", "above_valence_band_eV": 0.6, "below_conduction_band_eV": 1.68}], "capture_of_a_carrier": {"charge_before": -1, "captures": "electron", "zero_phonon_line_eV": 1.68, "relaxation_energy_eV": 0.38, "mean_phonon_energy_meV": 34, "huang_rhys_factor": 11.1, "classical_barrier_to_nonradiative_capture_eV": 1.12, "emission_peak_if_radiative_eV": 1.3, "emission_width_at_300_K_eV": 0.35}}}, "DD-RSH-CAM": {"method": {"name": "DD-RSH-CAM supercell at one k-point, with the atoms relaxed from where r²SCAN left them after a search in PBEsol, and also from where the other hybrid did, and corrected for its size, with r²SCAN's changes of energy in a larger supercell of 96 atoms", "program": "Our DFT code, after the semilocal runs in VASP 6.6.1, with our own scripts for the search, the relaxations and the size correction", "known_error": "As it's run here, against 16 measured levels of s and p elements on a site (13 in Si or Ge), this method was 0.10 eV off on average, or 10% of the gap (42% at worst), and mostly too high, where guessing mid-gap is 31% off. That passed our mark. It gave no value for 2 more. The tests of the method as it's run here weren't blind: the calculation, and our rules for which values count, were refined after results on those cases had been seen, though nothing was fitted to them. Localised holes have come out over 1 eV too deep, which for Li in MgO is over 150% of the measured depth."}, "values": {"host_band_gap_eV": 2.37, "stable_charges": [4, 0, -1, -2], "further_charges_may_be_stable": true, "transition_levels": [{"charges": "+4/0", "above_valence_band_eV": 0.22, "below_conduction_band_eV": 2.15}, {"charges": "0/-1", "above_valence_band_eV": 0.49, "below_conduction_band_eV": 1.88}, {"charges": "-1/-2", "above_valence_band_eV": 0.66, "below_conduction_band_eV": 1.72}], "capture_of_a_carrier": {"charge_before": -1, "captures": "electron", "zero_phonon_line_eV": 1.72, "relaxation_energy_eV": 0.37, "mean_phonon_energy_meV": 33, "huang_rhys_factor": 11.3, "classical_barrier_to_nonradiative_capture_eV": 1.21, "emission_peak_if_radiative_eV": 1.35, "emission_width_at_300_K_eV": 0.35}}}}, "agreement": "The functionals r²SCAN, HSE06 and DD-RSH-CAM agree that this defect can turn positive (a donor level) or negative (an acceptor level), and that it is stable at a charge of +4, 0, −1 and −2. A level counts here however deep it is, and needn't dope the crystal. Further charges may be stable in r²SCAN and DD-RSH-CAM. Of the levels that can be compared, (−1/−2) differs most: r²SCAN, HSE06 and DD-RSH-CAM put it 32%, 26% and 28% of the way up their gaps, and differ by 6% of the gap. Levels that aren't settled in r²SCAN are left out of this comparison, and may differ more. These results aren't independent: the hybrids start from r²SCAN's structures and spins, or from each other's, and try no other charge, and r²SCAN takes HSE06's band edges.", "formation_energy_from_the_elements_in_mid_gap": {"about": "The guest comes from its element at 0 K, and any atom that it replaces returns to its own, so no compound limits their chemical potentials. The Fermi level is in the middle of HSE06's gap, and each method has its own lowest charge there. The elements have r²SCAN's structures and magnetic orders in each method, but for weak moments and moves worth under 0.05 eV, and any change that r²SCAN found in a larger supercell is added in each. Unless it's noted otherwise, the r²SCAN and rev-vdW-DF2 values are VASP's, shifted by our DFT code's difference from it on single points in r²SCAN. The HSE06 value comes from the same code and supercells as its levels, with no dispersion forces. The rev-vdW-DF2 value comes from single points in VASP on r²SCAN's structures and spins, at each charge within 0.5 eV of the lowest in r²SCAN. HSE06's and rev-vdW-DF2's formation energies haven't been checked against measurements.", "r²SCAN": {"program": "VASP, shifted towards our DFT code", "charge": -2, "energy_eV": 1.67}, "HSE06": {"program": "our DFT code", "charge": -2, "energy_eV": 1.79, "by_charge_with_fermi_level_at_valence_band_top_eV": {"+4": 2.45, "0": 3.08, "−1": 3.47, "−2": 4.07}}, "rev-vdW-DF2": {"program": "VASP, shifted towards our DFT code", "charge": -2, "energy_eV": 1.43}, "agreement": {"on_the_sign": "they agree", "spread_eV": 0.36, "spread_as_percent_of_the_mean_size": 22}}, "explaining_quantities": {"about": "These are for the first supercell, and the charges that came out stable, except those whose energy is only an estimate. Each functional relaxes from the last one's structure, and stops once it's predicted to gain under 8 meV more (16 in r²SCAN, after its first step), so distances may be a few hundredths of an Å off its own minimum, or still the last one's. One k-point can split bonds that should be equal, by as much as 6% for a soft centre in a narrow gap, and so a splitting of that size doesn't show a real distortion. A guest's move off its site may be false too. Orbitals are Kohn–Sham ones at the supercell's one k-point, which misses the band edges, and count from that functional's own valence-band top with no correction for the cell's charge, so they aren't transition levels. The nearest atoms needn't all be bonded.", "host_band_edges_on_r²SCAN's_structure_with_the_mean_potentials_aligned": {"r²SCAN": {"valence_band_top_eV": 0.0, "conduction_band_bottom_eV": 1.89}, "HSE06": {"valence_band_top_eV": -0.26, "conduction_band_bottom_eV": 2.03}}, "host_static_permittivity_in_r²SCAN_principal_values": [10.9, 10.9, 10.9], "r²SCAN": {"moments_and_shares": "within VASP's atomic spheres", "nearest_atoms_of_the_replaced_atom_Å": {"P": [2.36, 2.36, 2.36, 2.36]}, "by_charge": {"+4": {"nearest_atoms_Å": {"Ga": [2.45, 2.46, 2.46], "P": [2.53, 2.66, 2.67, 2.68, 2.7, 2.7, 2.71]}, "guest_off_its_site_Å": 2.44, "largest_move_of_a_host_atom_Å": 2.27, "the_cell's_moment_μB": 0, "highest_filled_orbital": {"eV": -0.71, "percent_on_the_guest": 0}, "lowest_empty_orbital": {"eV": 1.34, "percent_on_the_guest": 0}}, "0": {"is_settled": false, "nearest_atoms_Å": {"P": [2.36, 2.39, 2.5, 2.51]}, "guest_off_its_site_Å": 0.04, "largest_move_of_a_host_atom_Å": 0.13, "the_cell's_moment_μB": 2, "moment_on_the_guest_μB": 0.04, "highest_filled_orbital": {"eV": -0.27, "percent_on_the_guest": 5}, "lowest_empty_orbital": {"eV": 0.01, "percent_on_the_guest": 4}}, "-1": {"nearest_atoms_Å": {"P": [2.36, 2.36, 2.37, 2.57]}, "guest_off_its_site_Å": 0.02, "largest_move_of_a_host_atom_Å": 0.22, "percent_of_the_trapped_carrier_on_the_guest": 4}, "-2": {"nearest_atoms_Å": {"P": [2.35, 2.36, 2.36, 2.36]}, "guest_off_its_site_Å": 0.01, "largest_move_of_a_host_atom_Å": 0.07, "the_cell's_moment_μB": 0, "highest_filled_orbital": {"eV": -0.1, "percent_on_the_guest": 5}, "lowest_empty_orbital": {"eV": 2.25, "percent_on_the_guest": 0}}}}, "HSE06": {"moments_and_shares": "Hirshfeld's and Voronoi's, in our DFT code", "nearest_atoms_of_the_replaced_atom_Å": {"P": [2.36, 2.36, 2.36, 2.36]}, "by_charge": {"+4": {"nearest_atoms_Å": {"Ga": [2.46, 2.47, 2.47], "P": [2.54, 2.64, 2.65, 2.65, 2.69, 2.69, 2.7]}, "guest_off_its_site_Å": 2.43, "largest_move_of_a_host_atom_Å": 2.25, "the_cell's_moment_μB": 0, "highest_filled_orbital": {"eV": -0.75, "percent_on_the_guest": 1}, "lowest_empty_orbital": {"eV": 1.81, "percent_on_the_guest": 0}}, "0": {"nearest_atoms_Å": {"P": [2.35, 2.37, 2.56, 2.56]}, "guest_off_its_site_Å": 0.05, "largest_move_of_a_host_atom_Å": 0.23, "the_cell's_moment_μB": 2, "moment_on_the_guest_μB": 0.09, "highest_filled_orbital": {"eV": -0.35, "percent_on_the_guest": 7}, "lowest_empty_orbital": {"eV": 0.47, "percent_on_the_guest": 9}}, "-1": {"nearest_atoms_Å": {"P": [2.32, 2.33, 2.39, 2.58]}, "guest_off_its_site_Å": 0.06, "largest_move_of_a_host_atom_Å": 0.22, "the_cell's_moment_μB": 1, "moment_on_the_guest_μB": 0.04, "highest_filled_orbital": {"eV": -0.26, "percent_on_the_guest": 6}, "lowest_empty_orbital": {"eV": 0.58, "percent_on_the_guest": 8}}, "-2": {"nearest_atoms_Å": {"P": [2.35, 2.35, 2.35, 2.36]}, "guest_off_its_site_Å": 0.01, "largest_move_of_a_host_atom_Å": 0.08, "the_cell's_moment_μB": 0, "highest_filled_orbital": {"eV": -0.18, "percent_on_the_guest": 7}, "lowest_empty_orbital": {"eV": 2.67, "percent_on_the_guest": 1}}}}, "DD-RSH-CAM": {"moments_and_shares": "Hirshfeld's and Voronoi's, in our DFT code", "nearest_atoms_of_the_replaced_atom_Å": {"P": [2.35, 2.35, 2.35, 2.35]}, "by_charge": {"+4": {"nearest_atoms_Å": {"Ga": [2.47, 2.47, 2.47], "P": [2.55, 2.63, 2.64, 2.64, 2.69, 2.69, 2.7]}, "guest_off_its_site_Å": 2.42, "largest_move_of_a_host_atom_Å": 2.22, "the_cell's_moment_μB": 0, "highest_filled_orbital": {"eV": -0.74, "percent_on_the_guest": 1}, "lowest_empty_orbital": {"eV": 1.9, "percent_on_the_guest": 0}}, "0": {"nearest_atoms_Å": {"P": [2.33, 2.36, 2.54, 2.54]}, "guest_off_its_site_Å": 0.06, "largest_move_of_a_host_atom_Å": 0.22, "the_cell's_moment_μB": 2, "moment_on_the_guest_μB": 0.09, "highest_filled_orbital": {"eV": -0.35, "percent_on_the_guest": 7}, "lowest_empty_orbital": {"eV": 0.61, "percent_on_the_guest": 9}}, "-1": {"nearest_atoms_Å": {"P": [2.34, 2.34, 2.35, 2.57]}, "guest_off_its_site_Å": 0.02, "largest_move_of_a_host_atom_Å": 0.23, "the_cell's_moment_μB": 1, "moment_on_the_guest_μB": 0.04, "highest_filled_orbital": {"eV": -0.25, "percent_on_the_guest": 7}, "lowest_empty_orbital": {"eV": 0.68, "percent_on_the_guest": 8}}, "-2": {"nearest_atoms_Å": {"P": [2.34, 2.34, 2.34, 2.34]}, "guest_off_its_site_Å": 0.01, "largest_move_of_a_host_atom_Å": 0.08, "the_cell's_moment_μB": 0, "highest_filled_orbital": {"eV": -0.17, "percent_on_the_guest": 7}, "lowest_empty_orbital": {"eV": 2.79, "percent_on_the_guest": 1}}}}}, "structure": {"host": {"relaxed_in": "r²SCAN", "relaxed_by": "our DFT code", "cell": {"a": 5.459}, "sites": [["Ga", "3c", 0, 0.5, 0.5], ["Al", "1a", 0, 0, 0], ["P", "4e", 0.25, 0.25, 0.25]], "starting_structure": "an ordered model of a disordered alloy, made by putting other elements into a structure from the Materials Project or the Crystallography Open Database and relaxing it with the learned potential PET-OMat"}, "defect_in_r²SCAN": {"supercell_vectors_Å": [[-5.459, -5.459, 5.459], [-5.459, 5.459, 5.459], [-5.459, 0.0, -10.919]], "the_16_nearest_atoms_from_the_guest_by_charge_Å": {"+4": [["Ga", -1.42, 1.42, -1.41], ["Ga", -1.41, -1.42, 1.43], ["Ga", 1.42, -1.42, -1.41], ["P", 1.46, 1.46, 1.47], ["P", 0.09, 2.66, 0.09], ["P", 2.67, 0.08, 0.1], ["P", 0.09, 0.08, 2.67], ["P", -2.7, 0.03, 0.04], ["P", 0.03, 0.03, -2.7], ["P", 0.04, -2.71, 0.04], ["Ga", -4.01, -1.36, -1.34], ["Ga", -1.32, -1.36, -4.04], ["Ga", -1.32, -4.09, -1.33], ["Al", 1.41, -4.04, 1.41], ["Al", 1.44, 1.36, -4.05], ["Ga", 1.41, 4.09, -1.31]], "0, not settled": [["P", 1.39, -1.31, -1.39], ["P", -1.43, -1.33, 1.38], ["P", 1.44, 1.47, 1.42], ["P", -1.45, 1.46, -1.43], ["Ga", -0.02, -2.68, 2.69], ["Ga", 2.71, -2.68, -0.05], ["Ga", 0.02, -2.67, -2.72], ["Ga", -2.73, -2.69, 0.0], ["Ga", 2.73, 0.01, 2.72], ["Ga", -2.75, 0.02, 2.72], ["Ga", -0.03, 2.76, 2.72], ["Ga", 2.73, 0.0, -2.75], ["Ga", 0.02, 2.75, -2.74], ["Ga", -2.74, 0.01, -2.75], ["Ga", 2.74, 2.76, -0.04], ["Ga", -2.75, 2.77, 0.0]], "-1": [["P", -1.35, -1.37, 1.36], ["P", -1.35, 1.36, -1.38], ["P", 1.39, 1.36, 1.36], ["P", 1.49, -1.48, -1.49], ["Ga", -2.7, 2.71, -0.04], ["Ga", 0.05, 2.71, 2.7], ["Ga", -2.71, -0.05, 2.71], ["Ga", -2.73, -2.7, 0.06], ["Ga", -0.05, -2.7, 2.73], ["Ga", -2.73, 0.06, -2.71], ["Ga", -0.04, 2.74, -2.71], ["Ga", 2.72, 2.74, 0.05], ["Ga", 2.72, 0.06, 2.74], ["Ga", -0.04, -2.75, -2.75], ["Ga", 2.76, -2.75, 0.03], ["Ga", 2.76, 0.04, -2.75]], "-2": [["P", -1.35, -1.37, 1.35], ["P", 1.36, 1.36, 1.36], ["P", 1.35, -1.37, -1.36], ["P", -1.36, 1.36, -1.37], ["Ga", -2.7, -0.06, 2.7], ["Ga", 0.04, 2.71, 2.7], ["Ga", -2.7, 2.71, -0.05], ["Ga", 2.71, 0.04, 2.7], ["Ga", 2.71, 2.71, 0.03], ["Ga", -0.03, 2.71, -2.71], ["Ga", 2.71, -0.06, -2.71], ["Ga", -2.7, 0.04, -2.72], ["Ga", -2.71, -2.73, 0.05], ["Ga", -0.05, -2.73, 2.71], ["Ga", 2.71, -2.73, -0.06], ["Ga", 0.06, -2.73, -2.72]]}}}, "notes": {"on all the methods": ["Charges from +4 to −2 were calculated, in a supercell of 48 atoms whose images lie 9.5 Å apart. There, at one mean-value k-point, away from Γ, VASP relaxed 87 defect structures with PBEsol, and then, with r²SCAN, the best at each charge that the defect held. A relaxation stops, often at its first step in the second functional, once it is predicted to gain under 4 meV more in the first or 8 meV in the second (16 after its first step), and that gain is counted. One that runs out of steps may have up to 50 meV left. The size correction (after Kumagai and Oba) uses a static permittivity of 10.9. Of the structures in PBEsol, 52 began from random distortions, at charges of +4, +3, 0, −1 and −2, and 17 of these came to no usable end. Where PBEsol left other forms near the best there, the lowest few were relaxed in r²SCAN too. Last, six in PBEsol began from the best structure of a nearby charge. That stage found no clearly lower state that is counted.", "At a charge of +4 it has moved so far that it is really an interstitial beside a vacancy.", "This Li has no valence electron left to give once the defect's charge is −2, so at +4 the further holes are on the host's atoms.", "Only the nearest neighbours are listed, so longer bonds may be left out.", "Every value leaves out spin–orbit coupling, which in r²SCAN narrows the host's gap by 0.02 eV (1%).", "The host was relaxed with its symmetry kept. On a coarser k-mesh that both codes took, VASP's gap with the supercell's PAW files differs from our DFT code's in HSE06 by +0.000 eV (+0.0%), and in DD-RSH-CAM by +0.007 eV (+0.3%).", "DD-RSH-CAM's share of exact exchange comes from the electronic permittivity in r²SCAN, and wasn't made self-consistent. Fitted to the screening in the random-phase approximation on r²SCAN's bands, its inverse range is 1.25 Å⁻¹.", "The search can still miss a lower structure. In 91 settled defects of a random sample, twelve further random starting structures at each charge that they held lowered the least energy at some Fermi level by over 0.1 eV in 11, in r²SCAN's first supercell. The median of those falls was 0.4 eV (17% of the gap), and the largest 1.9 eV. Counting unstable charges too, 27 of 424 states fell by over 0.1 eV. This record's values include no such further random structures.", "To scale any error here, 0.1 eV is 4.4% of this crystal's gap in HSE06. The tests and other runs of ours that the methods' notes cite mostly used earlier builds of the programs."], "on r²SCAN": ["Aligned by the mean electrostatic potential, HSE06's valence-band top lies 0.26 eV below r²SCAN's, and its conduction-band bottom 0.14 eV above r²SCAN's, whose gap is 1.89 eV with the supercell's settings. Unless it is said below, a deep level stays put while those edges move, so its depth changes by that edge's shift.", "With r²SCAN, VASP also relaxed the states that are stable or nearly so in a larger supercell, of 96 atoms whose images lie 13.4 Å apart, and corrected them likewise. That changed their energies by +0.08 eV at +4, −0.11 eV at +3, −0.23 eV at +2, −0.36 eV at +1, −0.30 eV at 0, −0.07 eV at −1 with the hole trapped and 0.00 eV at −2. One more state was run in that cell, but at a charge of −1 in a form that isn't r²SCAN's stable one, a carrier that was held in the first cell didn't stay localised there by our test, which can be too strict, so its energy is less sure. The results include those changes, while the structures and the relaxation that follows a capture are the first cell's. Any other charge takes the change of the nearest one that was repeated without a trapped carrier. Counting from the valence-band top, the first cell alone gave (+4/0) at 0.15 eV; (0/−1) unsettled at 0.23 eV; (−1/−2) at 0.66 eV. Not all of that is settled.", "The level (0/−1) isn't settled, since if the localised hole comes out too deep, it comes out too near the valence band. The crossing (0/−2) doesn't depend on that, and lies 0.60 eV above the valence-band top. At the level (−1/−2) the hole is localised on a single P (one with 3 Ga and 1 Li neighbours). Its energy is taken from the orbital that it empties, in the distorted cell with that orbital filled, since r²SCAN would spread it out, and moves with the valence-band top from r²SCAN to HSE06. It isn't clear whether one of its orbitals shifts with a band edge from r²SCAN to HSE06, which leaves its donor level unsettled.", "At a charge of −2, it has 4 P at 2.36 Å, where Al had 4 P at 2.36 Å. At a charge of 0, with two unpaired electrons and 54% of the atoms' spin on three P, it has 4 P at 2.36 to 2.51 Å, where Al had 4 P at 2.36 Å. At a charge of +4, it has 3 Ga at 2.46 Å and 7 P at 2.53 to 2.71 Å, where Al had 4 P at 2.36 Å, and lies 2.4 Å off the site, and one P atom has moved 2.3 Å towards the defect's site, and two P have formed a bond of 2.28 Å. At a charge of −1 the defect has the localised hole. 47% of its orbital is on one P. The P's 3 bonds to Ga, of 2.32 Å, lengthen by 0.03 Å, and its bond to Li, of 2.36 Å, lengthens by 0.22 Å. The P moves 0.23 Å relative to those neighbours.", "At a charge of +2 it or the atoms near it can rearrange, but the best such structure that was found misses being stable by 0.41 eV where it comes nearest: it has 3 Ga at 2.46 Å and 7 P at 2.53 to 2.72 Å, where Al had 4 P at 2.36 Å, and lies 2.5 Å off the site, and one P atom has moved 2.3 Å towards the defect's site, and two P have formed a bond of 2.28 Å.", "These energies put the crystal 3 meV per atom above its competing phases of other formulas, which is within the functional's error, so it is taken as level with them, which narrows the chemical potentials' range or fixes them.", "The following capture's numbers are only for information, and aren't settled, since the carrier is loosely trapped, and in an earlier test in GaN such a one's emission came out 0.8 eV too low, or 23% of its gap. At a charge of −1 the defect can capture an electron from the conduction-band bottom, which frees 1.56 eV. The atoms then move, by 2.1 amu^½ Å in mass-weighted distance, and give 0.32 eV to phonons, so the emission peaks at 1.24 eV. Of that relaxation, 0.06 eV is the correction for the cell's size, mostly for the ions' polarisation beyond it. The motion and its forces are only those within the cell. By the forces that set off that motion, the phonons' mean energy is 33 meV, and so the Huang–Rhys factor is 9.7. That makes the band 0.24 eV wide at half its height in the cold, and 0.32 eV at 300 K. The two states' parabolas cross 1.2 eV up, which is the classical barrier to capture without light. Any error in HSE06's gap passes into these energies.", "These numbers aren't settled, and are only for information. With the Fermi level at the valence-band top, the formation energy came out at 2.58 eV at a charge of 0. Counted from the valence-band top, the runs put the level (+4/0) at 0.06 eV and the level (0/−1) at 0.46 eV.", "With the Fermi level less than 0.40 eV below the conduction-band bottom its energy is below zero, so it would form until it had pushed the Fermi level back.", "The size correction reaches 1.6 eV in the first supercell, so the energy at a charge of +4 is less sure. In GaN, two holes that spread as far over their neighbours as this one still came out about 0.2 eV too deep, or 6% of its gap, in the larger supercell.", "The chemical potentials rest on energies at 0 K in r²SCAN, by our DFT code, of the elements, the host and any competing phases, each relaxed within its symmetry and searched for lower magnetic states in small cells. Those phases were picked from lists of known and predicted crystals by earlier calculations and learned potentials' estimates, so one may have been missed. Unmeasured cells that seem to be only the host with a little of the guest weren't counted.", "The potentials depend on a compound of which our lists have no measured structure. If it isn't really so stable, the defect would usually cost less."], "on HSE06": ["Our DFT code then relaxed the perfect cell and nine of the defect's structures in HSE06, on the same lattice. The perfect cell's atoms hardly moved. The valence-band top and the gap of 2.29 eV are HSE06's by our DFT code for the crystal's own cell, whose atoms were relaxed likewise, but on a k-mesh and with its symmetry kept. That hardly changed the gap.", "At each structure's end our DFT code searched for a lower electronic state, with the net spin free. The atoms were held in that search, so it can miss a state that is lower only once they have moved. For the states that count it found none more than 0.03 eV lower.", "With r²SCAN, VASP also relaxed the states that are stable or nearly so in a larger supercell, of 96 atoms whose images lie 13.4 Å apart, and corrected them likewise. That changed their energies by +0.08 eV at +4, −0.11 eV at +3, −0.23 eV at +2, −0.36 eV at +1, −0.30 eV at 0, −0.07 eV at −1 and 0.00 eV at −2. One more state was run in that cell, but at a charge of −1 in a form that isn't r²SCAN's stable one, a carrier that was held in the first cell didn't stay localised there by our test, which can be too strict, so its energy is less sure. HSE06 wasn't run in that cell, and its energies at those charges are given the same changes. Any other charge takes the change of the nearest one that was repeated without a trapped carrier. Where its own hole is spread and not trapped, that state takes the change of the one without it.", "As the Fermi level rises through the gap, the defect's charge goes from +4 to 0, then −1, then −2. (+4/0) lies 0.16 eV above the valence-band top and 2.13 eV below the conduction-band bottom. It takes more than one electron at once (negative U), and there the charge +3 lies 0.29 eV higher, +2 lies 0.24 eV higher and +1 lies 0.33 eV higher. (0/−1) lies 0.39 eV above the valence-band top and 1.90 eV below the conduction-band bottom. (−1/−2) lies 0.60 eV above the valence-band top and 1.68 eV below the conduction-band bottom.", "Counting from the valence-band top, the study from r²SCAN's energies, in the same gap, has (+4/0) at 0.06 eV; (0/−1) unsettled at 0.46 eV; (−1/−2) at 0.73 eV. That study's energy at a charge of −1 isn't plain r²SCAN's, whose self-interaction tends to spread a carrier. The trapped hole's energy is taken from its orbital, as calculated in the same structure without that carrier. Not all of that study's levels are settled.", "At a charge of −2, it has 4 P at 2.35 Å, where Al had 4 P at 2.36 Å. At a charge of −1, with one unpaired electron and 53% of the atoms' spin on one P, it has 4 P at 2.32 to 2.58 Å, where Al had 4 P at 2.36 Å. At a charge of 0, with two unpaired electrons and 53% of the atoms' spin on two P, it has 4 P at 2.35 to 2.56 Å, where Al had 4 P at 2.36 Å. At a charge of +4, it has 3 Ga at 2.46 Å and 7 P at 2.54 to 2.70 Å, where Al had 4 P at 2.36 Å, and lies 2.4 Å off the site, and one P atom has moved 2.2 Å towards the defect's site, and two P have formed a bond of 2.28 Å.", "At a charge of +2 it can rearrange, but the best such structure that was found misses being stable by 0.24 eV where it comes nearest: it has 3 Ga at 2.47 Å and 7 P at 2.53 to 2.71 Å, where Al had 4 P at 2.36 Å, and lies 2.5 Å off the site, and one P atom has moved 2.3 Å towards the defect's site, and two P have formed a bond of 2.28 Å.", "The defect's own relaxation in HSE06 gained 0.01 eV at +4, 0.01 eV at +3, 0.01 eV at +2, 0.01 eV at +1, 0.04 eV at 0, 0.09 eV at −1 and 0.00 eV at −2. With self-interaction taken out, the study in r²SCAN traps a hole 0.73 eV from the valence-band top, at a charge of −1. Methods can differ by half an eV or more on such a carrier, even on one structure.", "At a charge of −1 the defect can capture an electron from the conduction-band bottom, which frees 1.68 eV. The atoms then move, by 2.4 amu^½ Å in mass-weighted distance, and give 0.38 eV to phonons, so the emission peaks at 1.30 eV. Of that relaxation, 0.07 eV is the correction for the cell's size, mostly for the ions' polarisation beyond it. The motion and its forces are only those within the cell. By the forces that set off that motion, the phonons' mean energy is 34 meV, and so the Huang–Rhys factor is 11. That makes the band 0.27 eV wide at half its height in the cold, and 0.35 eV at 300 K. The two states' parabolas cross 1.1 eV up, which is the classical barrier to capture without light. Any error in HSE06's gap passes into these energies. Stiff modes rule the phonons' mean energy, so the Huang–Rhys factor is a lower bound. This hybrid's light, as it's calculated here, wasn't checked against measurement. In r²SCAN a carrier at a charge of −1 didn't stay localised in the larger supercell. The hybrid wasn't run there, so the first cell's small size may be what holds its own, and this capture's numbers are less sure.", "That near the valence-band top, and at so high a charge, (+4/0) may not lie in the gap at all, given the error of the correction for the cell's size.", "The charge −1 is stable by only 0.10 eV, which is within this method's error, so it may not be stable at all.", "The search can miss holes that are trapped on separate anions, and the hybrid was given a further start for them only where its notes say so, on one choice of atoms. So a state with several holes may lie lower than any here, by some tenths of an eV or more, which would move or add levels on the valence band's side."], "on DD-RSH-CAM": ["Our DFT code then relaxed the perfect cell and ten of the defect's structures in DD-RSH-CAM, on the same lattice. The perfect cell's atoms moved by up to 0.01 Å, which gained 0.01 eV, and the defect's structures were given the same moves beforehand. The valence-band top and the gap of 2.38 eV are DD-RSH-CAM's by our DFT code for the crystal's own cell, whose atoms were relaxed likewise, but on a k-mesh and with its symmetry kept. That widened the gap by 0.01 eV. DD-RSH-CAM's share of exact exchange falls from 100% at short range to 11% at long range, which is the inverse of the crystal's electronic permittivity, and is half way between at 0.4 Å.", "At each structure's end our DFT code searched for a lower electronic state, with the net spin free. The atoms were held in that search, so it can miss a state that is lower only once they have moved. For the states that count it found none more than 0.03 eV lower.", "At a charge of −1 the defect was also relaxed from the structure and spin that it has in HSE06, which gave no clearly lower state that it holds tightly.", "With r²SCAN, VASP also relaxed the states that are stable or nearly so in a larger supercell, of 96 atoms whose images lie 13.4 Å apart, and corrected them likewise. That changed their energies by +0.08 eV at +4, −0.11 eV at +3, −0.23 eV at +2, −0.36 eV at +1, −0.30 eV at 0, −0.07 eV at −1 and 0.00 eV at −2. One more state was run in that cell, but at a charge of −1 in a form that isn't r²SCAN's stable one, a carrier that was held in the first cell didn't stay localised there by our test, which can be too strict, so its energy is less sure. DD-RSH-CAM wasn't run in that cell, and its energies at those charges are given the same changes. Any other charge takes the change of the nearest one that was repeated without a trapped carrier. Where its own hole is spread and not trapped, that state takes the change of the one without it.", "As the Fermi level rises through the gap, the defect's charge goes from +4 to 0, then −1, then −2. (+4/0) lies 0.22 eV above the valence-band top and 2.15 eV below the conduction-band bottom. It takes more than one electron at once (negative U), and there the charge +3 lies 0.21 eV higher, +2 lies 0.07 eV higher and +1 lies 0.31 eV higher. (0/−1) lies 0.49 eV above the valence-band top and 1.88 eV below the conduction-band bottom. (−1/−2) lies 0.66 eV above the valence-band top and 1.72 eV below the conduction-band bottom.", "Counting from the valence-band top, the study from r²SCAN's energies, in HSE06's gap of 2.3 eV, has (+4/0) at 0.06 eV; (0/−1) unsettled at 0.46 eV; (−1/−2) at 0.73 eV. That puts (+4/0) 2.23 eV and (−1/−2) 1.56 eV below HSE06's conduction-band bottom. That study's energy at a charge of −1 isn't plain r²SCAN's, whose self-interaction tends to spread a carrier. The trapped hole's energy is taken from its orbital, as calculated in the same structure without that carrier. Not all of that study's levels are settled.", "At a charge of −2, it has 4 P at 2.34 Å, where Al had 4 P at 2.35 Å. At a charge of −1, with one unpaired electron and 53% of the atoms' spin on one P, it has 4 P at 2.34 to 2.57 Å, where Al had 4 P at 2.35 Å. At a charge of 0, with two unpaired electrons and 52% of the atoms' spin on two P, it has 4 P at 2.33 to 2.54 Å, where Al had 4 P at 2.35 Å. At a charge of +4, it has 3 Ga at 2.47 Å and 7 P at 2.55 to 2.70 Å, where Al had 4 P at 2.35 Å, and lies 2.4 Å off the site, and one P atom has moved 2.2 Å towards the defect's site, and two P have formed a bond of 2.27 Å.", "At a charge of +2 it can rearrange, but the best such structure that was found misses being stable by 0.07 eV where it comes nearest: it has 3 Ga at 2.48 Å and 7 P at 2.53 to 2.71 Å, where Al had 4 P at 2.35 Å, and lies 2.5 Å off the site, and one P atom has moved 2.3 Å towards the defect's site, and two P have formed a bond of 2.27 Å.", "The defect's own relaxation in DD-RSH-CAM gained 0.02 eV at +4, 0.02 eV at +3, 0.03 eV at +2, 0.01 eV at +1, 0.03 eV at 0, 0.01 eV at −1 and 0.01 eV at −2. With self-interaction taken out, the study in r²SCAN traps a hole 0.73 eV from the valence-band top, at a charge of −1. Methods can differ by half an eV or more on such a carrier, even on one structure.", "At a charge of −1 the defect can capture an electron from the conduction-band bottom, which frees 1.72 eV. The atoms then move, by 2.4 amu^½ Å in mass-weighted distance, and give 0.37 eV to phonons, so the emission peaks at 1.35 eV. Of that relaxation, 0.06 eV is the correction for the cell's size, mostly for the ions' polarisation beyond it. The motion and its forces are only those within the cell. By the forces that set off that motion, the phonons' mean energy is 33 meV, and so the Huang–Rhys factor is 11. That makes the band 0.26 eV wide at half its height in the cold, and 0.35 eV at 300 K. The two states' parabolas cross 1.2 eV up, which is the classical barrier to capture without light. Any error in DD-RSH-CAM's gap passes into these energies. Stiff modes rule the phonons' mean energy, so the Huang–Rhys factor is a lower bound. This hybrid's light, as it's calculated here, wasn't checked against measurement. In r²SCAN a carrier at a charge of −1 didn't stay localised in the larger supercell. The hybrid wasn't run there, so the first cell's small size may be what holds its own, and this capture's numbers are less sure.", "That near the valence-band top, and at so high a charge, (+4/0) may not lie in the gap at all, given the error of the correction for the cell's size.", "The charge −1 is stable by only 0.09 eV, which is within this method's error, so it may not be stable at all.", "The search can miss holes that are trapped on separate anions, and the hybrid was given a further start for them only where its notes say so, on one choice of atoms. So a state with several holes may lie lower than any here, by some tenths of an eV or more, which would move or add levels on the valence band's side."]}, "run_times": ["HSE06 single point, with a search for lower states, in our DFT code, 2 runs (48 atoms): 96 to 105 s each on 8 vCPUs (AMD EPYC, Intel Xeon).", "HSE06 relaxation, with a search for lower states, in our DFT code, 10 runs (48 atoms): 35 to 568 s each on 8 vCPUs (AMD EPYC, Intel Xeon).", "HSE06 band edges of the host in our DFT code (8 atoms): 6 s on 16 vCPUs (AMD EPYC).", "HSE06 relaxation of the host's own cell in our DFT code (8 atoms): 9 s on 8 vCPUs (AMD EPYC).", "HSE06 band edges of the host in our DFT code (8 atoms): 7 s on 8 vCPUs (AMD EPYC).", "DD-RSH-CAM single point, with a search for lower states, in our DFT code, 2 runs (48 atoms): 88 to 125 s each on 8 vCPUs (AMD EPYC, Intel Xeon).", "DD-RSH-CAM relaxation, with a search for lower states, in our DFT code, 11 runs (48 atoms): 55 to 890 s each on 8 vCPUs (AMD EPYC, Intel Xeon).", "DD-RSH-CAM band edges of the host in our DFT code (8 atoms): 7 s on 16 vCPUs (AMD EPYC).", "DD-RSH-CAM relaxation of the host's own cell in our DFT code (8 atoms): 35 s on 8 vCPUs (Intel Xeon).", "DD-RSH-CAM band edges of the host in our DFT code (8 atoms): 15 s on 8 vCPUs (AMD EPYC).", "HSE06 single point of a reference in our DFT code, 2 runs (1 atoms): 7 to 11 s each on 8 vCPUs (AMD EPYC).", "r²SCAN single point, with a search for lower states, in our DFT code, 5 runs (48 atoms): 27 to 77 s each on 8 vCPUs (AMD EPYC, Intel Xeon).", "r²SCAN single point of a reference in our DFT code, 2 runs (1 atoms): 4 to 7 s each on 8 vCPUs (AMD EPYC, Intel Xeon)."]}